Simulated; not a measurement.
{"what": "Modifying a surface, as before an etch: O replaced by S, on bare monoclinic ZrO₂(-111)", "coverage": "14 exchanges in the cell, which is 10.5 per nm², or 14/3 for each (1×1) cell of the unreconstructed face", "series": "The coverage changes, through 1, 2, 4, 7, 9 and 14 in the cell.", "method": "Plane-wave PAW DFT in our DFT code, with a smooth cutoff centred on 570 eV, a Γ-centred 2×2 mesh, a dipole correction, and Gaussian smearing of 0.02 eV, extrapolated to zero. Slabs and gases were relaxed in r²SCAN+rVV10. RPBE, rev-vdW-DF2 and HSE06 are single points on the r²SCAN+rVV10 structures and lattice, and of those only rev-vdW-DF2 has dispersion. The cell keeps the untreated lattice, so a modified layer can be strained. Energies have no zero-point, thermal or spin–orbit terms, and none is a barrier. Each slab's energy had a search for lower electronic states, spin-polarised ones included (a lighter one in HSE06). Each gas is the lowest of a few shapes, in each functional's own lowest spin, which needn't be the measured ground state.", "starting_surface": "Zr₃₆O₇₂, over 133.1 Å². The slab was cut from the bulk crystal, with 3 trilayers, of which the lowest is held. Its back is bare and relaxed.", "search": "Basin hopping with short anneals, on the learned potentials PET-MAD-XS and PET-MAD-S (1.6), which have no spin, tried 15,514 structures, with the added atoms on the surface, in its bonds and beneath it. From the lowest, 200 more were tried on another learned potential. The lowest structures on like materials were also tried here, first on a learned potential. The surface's own atoms could move, but none was added or lost beyond the exchange, which fixes only the net composition. A structure didn't count if a molecule had come off, if two like added atoms had bonded, if one lay among the held atoms, or if it stood over 6 Å above the starting top. DFT calculated 20 of them and relaxed 11, with PET-MAD-S choosing the optimiser's steps. The lowest in this cell needn't be the real surface's form, nor one that it can reach.", "known_errors": "This surface's values haven't been checked against measurements. On elemental metals, r²SCAN+rVV10 overbound 14 measured adatoms by a mean 12% of their bonds (0.41 eV), and RPBE erred by 5%. Against nine measured enthalpies of reactions among main-group gases, the bare electronic energies were off by a mean 2% (0.16 eV) in r²SCAN+rVV10, 8% in RPBE, 5% in rev-vdW-DF2 and 2% in HSE06. Against four of tungsten's fluorides, which also lack spin–orbit coupling, r²SCAN+rVV10 overbound by a mean 7% (0.9 eV). Removal energies haven't been checked against measurements, and aren't etch rates. They can jump by several eV between coverages, with how well the hole heals. Of about 1,600 whose remaining atoms another calculation also reached, a fifth were over 10% lower with the rest in its lowest known form. RPBE's removal energies can be far below the others'. In one test each on Si, TiN and HfO₂, relaxing the slabs in RPBE at its own volume raised them by 1, 5 and 19% (up to 0.65 eV), which closed under a fifth of that difference. A second search, twice as hard and from another seed, ended over 0.05 eV a cell above or below the first in 3 of 78 plain overlayers, and in 33 of 76 rebuilt layers. Those 33 differed by a median 3% of the mean reaction energy (0.04 eV), and four by over 10%. On the same structures and one k-point, VASP differed from our DFT code by a mean 0.7% in both 173 reaction energies (0.01 eV) and 100 removal energies (0.03 eV). Lower structures can still have been missed. A rebuilt layer's shift of levels depends on the structure that its search ended in, which all the methods share. In 76 such layers a second search moved it by a mean 22% (0.24 eV) in r²SCAN+rVV10, and by up to 2 eV, with a change of sign. It moved 78 plain overlayers' shifts by a mean 4%, and seven of those by 0.05 to 0.5 eV.", "lowest_structure_in_r²SCAN+rVV10": "Back bonds broken in the cell, besides those of the atoms that were exchanged: 4. Added atoms that lie beneath a neighbour: 3. Atoms other than H, N, O, S and halogens that lie over 1.2 Å from the starting places that they best match: 2 Zr (up to 1.6 Å; 1 lifted by over 1.5 Å, and at most 1.5).", "reaction_energies_eV (negative is downhill)": [{"reaction": "O(surface) + H₂S(g) → S(surface) + H₂O(g)", "mean_from_the_starting_surface": {"r²SCAN+rVV10": 0.47, "RPBE": 0.54, "rev-vdW-DF2": 0.47, "HSE06": 0.43}, "methods_on_its_sign": "they agree", "mean_from_9_to_14_in_the_cell": {"r²SCAN+rVV10": 0.88, "RPBE": 0.79, "rev-vdW-DF2": 0.8, "HSE06": 0.81}}, {"reaction": "O(surface) + 1/2 S₂(g) → S(surface) + 1/2 O₂(g)", "mean_from_the_starting_surface": {"r²SCAN+rVV10": 2.14, "RPBE": 2.13, "rev-vdW-DF2": 2.12, "HSE06": 2.1}, "methods_on_its_sign": "they agree"}], "the_modified_layer": {"about": "All in r²SCAN+rVV10, as means over each group. For the surface's own atoms, two numbers are the values before and after the modification. Bonds are judged by distance. A back bond joins two of the starting surface's atoms, other than H and terminal groups, and counts as broken once it's 25% longer or another atom has gone into it. ICOHP (more negative for a stronger covalent bond, and not a bond energy) and the bond order ICOBI come from our DFT code's own, still provisional projection, and compare only between bonds of the same elements. Bader's charges are left out where their basins are in doubt. Löwdin's depend on the projection, and show only trends.", "added_atoms": [{"atoms": "10 S, bonded to 3 Zr", "height_over_those_Å": 1.43, "Bader_charge_e": -1.09, "Löwdin_charge_e": -0.42, "S–Zr": {"length_Å": 2.581, "range_Å": [2.43, 2.89], "ICOHP_eV": -3.61, "ICOBI": 0.67}}, {"atoms": "3 S, bonded to 4 Zr, with at least one of those over 0.6 Å above it", "height_over_those_Å": -0.36, "Bader_charge_e": -1.2, "Löwdin_charge_e": -0.47, "S–Zr": {"length_Å": 2.625, "range_Å": [2.5, 2.76], "ICOHP_eV": -3.02, "ICOBI": 0.49}}, {"atoms": "1 S, bonded to 2 Zr", "height_over_those_Å": 1.33, "Bader_charge_e": -1.05, "Löwdin_charge_e": -0.42, "S–Zr": {"length_Å": 2.453, "range_Å": [2.38, 2.52], "ICOHP_eV": -4.68, "ICOBI": 0.94}}], "lowest_and_highest_added_atom_over_the_starting_top_Å": [-2.04, 1.08], "mean_distance_to_the_nearest_like_added_atom_Å": {"S": 3.23}, "the_surface's_atoms": [{"atoms": "3 Zr, bonded to 1 S of the added atoms", "rise_Å": -0.06, "Bader_charge_e": [2.69, 2.64], "change_of_Löwdin_charge_e": -0.07, "back_bonds_an_atom": {"before": 7.0, "kept": 6.0, "lost_in_the_exchange": 1.0}, "kept_back_bonds": {"to": "O", "length_Å": [2.165, 2.14], "ICOHP_eV": [-3.97, -4.19], "ICOBI": [0.505, 0.539]}}, {"atoms": "2 Zr, bonded to 2 S of the added atoms", "rise_Å": 0.01, "Bader_charge_e": [2.65, 2.47], "change_of_Löwdin_charge_e": -0.27, "back_bonds_an_atom": {"before": 6.0, "kept": 4.0, "lost_in_the_exchange": 2.0}, "kept_back_bonds": {"to": "O", "length_Å": [2.135, 2.13], "ICOHP_eV": [-4.27, -4.22], "ICOBI": [0.567, 0.553]}}, {"atoms": "5 Zr, bonded to 3 S of the added atoms", "rise_Å": 0.05, "Bader_charge_e": [2.65, 2.45], "change_of_Löwdin_charge_e": -0.29, "back_bonds_an_atom": {"before": 6.4, "kept": 3.6, "broken": 0.2, "lost_in_the_exchange": 2.6}, "kept_back_bonds": {"to": "O", "length_Å": [2.189, 2.122], "ICOHP_eV": [-3.75, -4.26], "ICOBI": [0.498, 0.568]}}, {"atoms": "3 Zr, bonded to 4 S of the added atoms", "rise_Å": 0.43, "Bader_charge_e": [2.65, 2.37], "change_of_Löwdin_charge_e": -0.43, "back_bonds_an_atom": {"before": 6.0, "kept": 2.3, "broken": 0.3, "lost_in_the_exchange": 3.3}, "kept_back_bonds": {"to": "O", "length_Å": [2.144, 2.114], "ICOHP_eV": [-4.16, -4.38], "ICOBI": [0.552, 0.588]}}, {"atoms": "1 Zr, bonded to 5 S of the added atoms", "rise_Å": 0.85, "Bader_charge_e": [2.65, 2.27], "change_of_Löwdin_charge_e": -0.56, "back_bonds_an_atom": {"before": 6.0, "kept": 1.0, "lost_in_the_exchange": 5.0}, "kept_back_bonds": {"to": "O", "length_Å": [2.129, 2.131], "ICOHP_eV": [-4.32, -3.99], "ICOBI": [0.564, 0.516]}}, {"atoms": "1 lifted Zr, bonded to 5 S of the added atoms", "rise_Å": 1.5, "Bader_charge_e": [2.65, 2.13], "change_of_Löwdin_charge_e": -0.64, "back_bonds_an_atom": {"before": 7.0, "kept": 0.0, "broken": 2.0, "lost_in_the_exchange": 5.0}}], "broken_back_bonds_in_the_cell": 4}, "levels_eV": {"about": "The edges are the highest filled and lowest empty levels on the mesh, from the vacuum over the top face. The whole slab's are often states of its untreated back, so the upper half's take only levels with a third or more of their weight above about the starting slab's middle, and can jump by 1 eV or more as a level crosses that share. They are a thin slab's, which may be surface states, and aren't the bulk's ionisation energy or electron affinity.", "edges": {"r²SCAN+rVV10": {"before": {"whole_slab": [-6.85, -2.73], "upper_half": [-6.86, -2.73]}, "after": {"whole_slab": [-6.77, -4.74], "upper_half": [-6.77, -4.74]}}, "HSE06": {"before": {"whole_slab": [-7.54, -2.34], "upper_half": [-7.55, -2.34]}, "after": {"whole_slab": [-7.14, -4.47], "upper_half": [-7.14, -4.47]}}}, "rise_of_the_vacuum_level_over_the_held_atoms'_potential": {"r²SCAN+rVV10": 1.26, "RPBE": 1.24, "rev-vdW-DF2": 1.11, "HSE06": 1.26}}, "other_structures": {"others_that_r²SCAN+rVV10_relaxed_to_within_0.01_to_0.2_eV_a_cell": 2}, "structure": {"about": "Relaxed in r²SCAN+rVV10, in Cartesian Å, and without its 44 deepest atoms.", "cell": [[11.97, 0.0, 0.0], [-4.981, 11.115, 0.0], [0.0, 0.0, 28.0]], "added": ["S -2.22 5.51 11.88", "S 6.75 7.22 11.83", "S 6.21 3.30 11.79", "S 9.56 1.43 11.72", "S 1.18 10.70 11.53", "S 1.06 3.30 11.44", "S 3.88 9.25 11.27", "S 3.63 5.31 11.16", "S -4.53 11.04 11.01", "S -1.80 9.01 11.00", "S 0.90 7.46 10.59", "S 8.61 3.62 9.20", "S 6.00 5.42 8.82", "S -0.79 1.92 8.77"], "others": ["Zr 7.48 5.16 10.88", "Zr -1.28 3.47 10.76", "Zr 7.39 1.46 10.41", "O 3.43 1.67 10.36", "Zr 4.90 7.34 10.13", "Zr -0.59 11.03 9.85", "Zr -1.38 6.79 9.70", "Zr 1.58 5.25 9.69", "Zr 5.28 10.71 9.69", "Zr 4.55 3.27 9.63", "O -0.43 4.96 9.50", "Zr -3.77 9.24 9.46", "Zr 1.62 1.67 9.39", "O 6.16 8.85 9.35", "O 5.70 1.53 9.32", "Zr 2.21 9.23 9.27", "O 8.18 0.08 9.00", "O -3.22 7.32 8.91", "O 2.54 3.61 8.86", "O -2.55 10.92 8.74", "O 3.31 7.52 8.74", "O 0.39 9.91 8.47", "O -1.07 6.74 7.66", "O 5.20 10.46 7.63", "O 4.56 3.02 7.59", "O 1.62 5.63 7.44", "O -4.01 9.34 7.30", "O 1.71 1.87 7.19", "O 2.45 9.33 7.13", "O 7.34 1.97 7.08", "Zr -2.87 7.46 6.78", "Zr 8.45 0.20 6.77", "Zr 2.83 3.83 6.75", "O 8.13 5.60 6.74", "Zr 2.97 7.24 6.58", "O -1.59 9.13 6.54", "O 4.05 5.43 6.52", "Zr -2.71 10.93 6.51", "Zr 8.55 3.57 6.48", "O 4.25 0.43 6.43", "O -1.35 4.13 6.43", "O 4.97 7.81 6.42", "O 9.72 1.71 6.35", "Zr 0.38 9.67 6.31", "Zr -0.29 2.26 6.23", "Zr 6.09 5.96 6.21", "Zr -0.12 5.76 6.10", "Zr 6.16 9.47 6.08", "Zr 5.55 2.04 6.07", "O 0.95 7.69 5.78"]}, "run_times": ["r²SCAN+rVV10 relaxation of the starting surface in our DFT code, with other functionals' single points (108 atoms): 527 s on 16 vCPUs (AMD EPYC).", "r²SCAN+rVV10 relaxations of a gas in our DFT code, with other functionals' single points, 4 runs (2 to 3 atoms): 143 to 800 s each on 8 vCPUs (AMD EPYC).", "relaxations with the treatment undone, on the learned potential PET-MAD-S (1.6): 464 s on 16 vCPUs (Intel Xeon).", "HSE06 single points in our DFT code, from r²SCAN+rVV10's states (108 atoms): 49 s on one H200.", "basin hopping on the learned potentials PET-MAD-XS and PET-MAD-S (1.6), 2 runs (108 atoms): 3,489 to 3,612 s each on 16 vCPUs (AMD EPYC, Intel Xeon).", "random changes to structures, with no calculation: 8 s on 4 vCPUs (Intel Xeon).", "relaxations with a learned potential, and not DFT, 2 runs (108 atoms): 2 to 23 s each on one shared H100.", "r²SCAN+rVV10 relaxations of a coverage's candidates in our DFT code, with other functionals' single points (108 atoms): 2,364 s on 16 vCPUs (AMD EPYC).", "HSE06 single points in our DFT code, from r²SCAN+rVV10's states (108 atoms): 53 s on one H100."]}